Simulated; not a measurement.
{"material": "C2/m Ni₃Sn₄(100) on P4/mmm NbRu(111)", "family": "joints between two conductors", "design": {"substrate": "NbRu", "film": "Ni3Sn4", "fit": 1}, "method": "One abrupt interface between two stoichiometric slabs in vacuum, at 0 K, with the film strained to the substrate. Indices are on the axes of each space group's standard setting. Each crystal was relaxed beforehand in r²SCAN+rVV10 in VASP. The learned potential PET-MAD ranked its faces and endings, and with D3 chose the arrangement, and but for magnetic metals and some other magnets set the film's thinning and inner displacements and each slab's far face, which DFT holds as they are. r²SCAN+rVV10 in our DFT code (PAW, 480 eV, dipole correction) relaxed up to 6 Å on each side of the interface, and the same atoms of each slab alone, for up to three pairs of endings. The values are those of the pair with the highest work of separation less the cost of its two cuts, which is the potential's less what the bare slabs gain in DFT.", "check_against_measurements": {"summary": "The works were compared with published values for 30 pairs. The 6 pairs of solid elements, whose values rest on estimated surface energies, were 0.27 J/m² off (root mean square), but the 24 of a metal on a carbide, nitride or boride, mostly measured as liquid drops and then raised by 28% (the median by which the solid metals' calculated surface energies exceed their liquids' measured surface tensions), were 1.3 J/m² too high on average, and their differences hardly beat predicting none (1.15 against 1.26 J/m²). The work functions of 41 faces, nearly all of elements, were 0.31 eV off, and 0.11 eV too low on average. Works between other compounds, and the distance, are unchecked. About a fifth of the library was added after this comparison: most of its magnets, ordered alloys and semimetals, every crystal of over 24 atoms, and those with Pr, Nd or a noble gas.", "properties": {"work of separation": {"bar": "missed, with an error in a change of 1.18 J/m², against a bar of 0.45 and 1.44 for predicting no change", "least_change_taken_as_resolved": "1.45 J/m²"}, "contact potential": {"bar": "missed, with an error in a change of 0.41 eV, against a bar of 0.30 and 0.82 for predicting no change", "least_change_taken_as_resolved": "0.45 eV"}}}, "warnings": ["Nothing tests how far the two crystals would react in time, or whether this interface could be grown. Other faces, endings or oxygen contents can give very different values."], "caution": "Some of these results are doubtful; see the notes after them.", "substrate": {"formula": "NbRu", "space_group": "P4/mmm", "lattice_lengths_A": [3.039, 3.039, 3.399], "face": "(111)", "cells_in_the_ending": 1, "outer_planes_before_relaxing": "Ru, Nb at 0.9 Å, Ru at 1.8 Å, Nb at 2.7 Å", "on_the_relaxed_bare_face": "each element's outermost atom lies at a depth of 0.0 Å for Ru and 0.5 Å for Nb", "bare_work_function_eV": 4.41}, "film": {"formula": "Ni3Sn4", "space_group": "C2/m", "lattice_lengths_A": [12.135, 4.041, 5.201], "face": "(100)", "cells_in_the_ending": 1, "outer_planes_before_relaxing": "Ni, Sn at 0.8 Å, Sn at 2.0 Å, Ni at 2.5 Å", "on_the_relaxed_bare_face": "each element's outermost atom lies at a depth of 0.0 Å for Ni and 0.9 Å for Sn", "note": "The lattice lengths are the unstrained crystal's, and the bare levels the strained film's.", "bare_work_function_eV": 4.37}, "fit": "4 cells of Ni₃Sn₄(100) on 5 of NbRu(111), with [010] along [11-2], in 86.4 Å² and 126 atoms; the film is strained by +3.3% and −0.5% in the plane and −1.1% along its normal", "values": {"work_of_separation_J_per_m2": 4.14, "shortest_distance_across_A": 2.54, "contact_potential_eV": -0.04}, "standard_errors": {"work_of_separation_J_per_m2": 0.1, "shortest_distance_across_A": 0.02}, "definitions": {"work_of_separation_J_per_m2": "The energy to part the interface into two relaxed slabs, with the film still strained.", "shortest_distance_across_A": "The shortest distance between an atom of the substrate and one of the film.", "contact_potential_eV": "The film's work function less the substrate's, on the bare faces that join.", "standard_errors": "Rough allowances for tied endings, a field in a slab, charge in r²SCAN's bands or a semimetal's gap on the k-mesh. They aren't statistical, and leave out the method's own error."}, "search": ["the learned potential PET-MAD, with D3's dispersion, relaxed 96 placings of 6 pairs of endings, and has a work of separation of 4.14 J/m² for this one", "NbRu ends, before relaxing and in one cell of its face, in Ru, Nb at 0.9 Å, Ru at 1.8 Å, Nb at 2.7 Å", "Ni₃Sn₄ ends, before relaxing and in one cell of its face, in Ni, Sn at 0.8 Å, Sn at 2.0 Å, Ni at 2.5 Å"], "other_endings": ["in the same DFT with Ni₃Sn₄ ending in Sn, Ni at 0.5 Å, Ni at 1.3 Å, Sn at 1.8 Å, which ranks 0.10 J/m² behind: contact potential −0.05 eV and work of separation 3.93 J/m², with a bare work function of 4.36 eV for Ni₃Sn₄ and Ni–Ru nearest across (its joined cell's furthest atom, of Sn, moved 2.61 Å; less sure, for a rearranged joined cell and the start of a reaction or of mixing)", "in the same DFT with NbRu ending in Nb, Ru at 0.9 Å, Nb at 1.8 Å, Ru at 2.7 Å and Ni₃Sn₄ ending in Sn, Ni at 0.5 Å, Ni at 1.3 Å, Sn at 1.8 Å, which ranks 0.71 J/m² behind: contact potential +0.86 eV and work of separation 3.38 J/m², with a bare work function of 3.51 eV for NbRu, a bare work function of 4.36 eV for Ni₃Sn₄ and Ni–Nb nearest across (its joined cell's furthest atom, of Nb, moved 0.73 Å)", "another pair of endings ties with the first, in this ranking or in the potential's alone, so its values could have come first"], "bonding": "shortest distance across 2.54 Å (Ni–Ru, the film's atom first); contacts within 1.17 times their covalent radii and 0.7 Å of both atoms' shortest: Ni–Ru 18.5 per nm² at 2.54–2.94 Å, Sn–Ru 12.7 per nm² at 2.57–3.32 Å, Ni–Nb 13.9 per nm² at 2.69–3.27 Å, Sn–Nb 6.9 per nm² at 2.85–3.19 Å", "structure": {"cell_A": [[0.0, 8.042, 0.0], [-10.743, 4.021, 0.0], [0.0, 0.0, 38.4]], "symbols": "Nb Ru Nb Ru Nb Ru Nb Ru Nb Ru Nb Ru Nb Ru Nb Ru Nb Ru Nb Ru Nb Ru Nb Ru Nb Ru Nb Ru Nb Ru Nb Ru Nb Ru Nb Ru Nb Ru Nb Ru Nb Ru Nb Ru Nb Ru Nb Ru Nb Ru Nb Ru Nb Ru Nb Ru Nb Ru Nb Ru Nb Ru Nb Ru Nb Ru Nb Ru Nb Ru Sn Sn Ni Ni Sn Sn Ni Sn Sn Ni Ni Sn Sn Ni Sn Sn Ni Ni Sn Sn Ni Sn Sn Ni Ni Sn Sn Ni Sn Sn Ni Ni Sn Sn Ni Sn Sn Ni Ni Sn Sn Ni Sn Sn Ni Ni Sn Sn Ni Sn Sn Ni Ni Sn Sn Ni", "substrate_atoms": 70, "positions_from_the_learned_potential_A": [[-4.29, 4.51, 7.64], [-4.29, 1.8, 8.45], [-6.44, 3.14, 9.08], [-6.44, 8.5, 10.13], [-4.29, 1.84, 11.07], [-6.44, 3.17, 11.89], [-6.45, 8.61, 12.89], [-4.3, 2.01, 13.8], [-6.43, 3.39, 14.62], [-6.44, 8.8, 15.71], [-4.33, 2.11, 16.57], [-6.46, 3.43, 17.31], [-6.39, 8.8, 18.61], [-4.31, 2.23, 19.06], [-2.14, 8.54, 7.64], [-2.14, 5.82, 8.45], [-4.29, 7.16, 9.08], [-4.29, 4.48, 10.13], [-2.15, 5.86, 11.07], [-4.3, 7.19, 11.89], [-4.3, 4.59, 12.89], [-2.15, 6.03, 13.8], [-4.33, 7.42, 14.62], [-4.32, 4.78, 15.7], [-2.15, 6.09, 16.4], [-4.3, 7.45, 17.34], [-4.34, 4.79, 18.64], [-2.09, 6.16, 18.83], [-10.73, 8.54, 7.64], [-10.74, 5.82, 8.45], [-2.14, 3.14, 9.08], [-2.14, 8.5, 10.13], [-10.74, 5.86, 11.07], [-2.15, 3.17, 11.89], [-2.15, 8.61, 12.89], [-0.0, 2.01, 13.8], [-2.17, 3.38, 14.62], [-2.18, 8.83, 15.64], [-0.0, 2.1, 16.52], [-2.17, 3.46, 17.34], [-2.21, 8.77, 18.38], [-0.05, 1.98, 19.05], [-8.58, 4.51, 7.64], [-8.59, 9.84, 8.45], [-10.74, 11.18, 9.08], [-10.74, 8.5, 10.13], [-8.59, 9.88, 11.07], [-10.74, 11.21, 11.89], [-0.0, 4.59, 12.89], [-8.59, 10.05, 13.8], [-10.74, 11.46, 14.59], [-10.74, 8.77, 15.66], [-8.6, 10.12, 16.43], [-10.74, 11.52, 17.25], [-0.02, 4.68, 18.53], [-8.66, 10.15, 18.86], [-6.44, 8.54, 7.64], [-6.44, 5.82, 8.45], [-8.59, 7.16, 9.08], [-8.59, 4.48, 10.13], [-6.44, 5.86, 11.07], [-8.59, 7.19, 11.89], [-8.59, 4.59, 12.89], [-6.45, 6.03, 13.8], [-8.57, 7.41, 14.63], [-8.57, 4.82, 15.66], [-6.42, 6.12, 16.57], [-8.59, 7.47, 17.37], [-8.56, 4.78, 18.43], [-6.4, 6.28, 19.06], [-3.4, 5.54, 30.76], [-0.3, 7.55, 29.86], [-2.94, 7.55, 29.06], [-9.9, 9.56, 28.37], [-1.78, 5.54, 27.93], [-9.61, 11.57, 26.75], [-0.28, 5.54, 25.89], [-1.71, 3.52, 25.12], [-9.65, 9.72, 23.74], [-1.47, 5.48, 23.52], [-2.9, 3.52, 22.65], [-10.7, 11.45, 20.11], [-2.59, 5.7, 21.28], [-4.06, 7.56, 19.99], [-3.4, 1.52, 30.76], [-0.3, 3.53, 29.86], [-2.94, 3.53, 29.06], [-9.9, 5.54, 28.37], [-1.78, 1.52, 27.93], [-9.61, 7.55, 26.75], [-0.28, 1.52, 25.89], [-1.67, 7.57, 25.0], [-9.62, 5.4, 23.77], [-1.45, 1.6, 23.45], [-3.06, 7.59, 22.82], [-0.14, 3.51, 21.76], [-2.49, 1.37, 21.12], [-2.1, 3.62, 19.96], [-8.77, 5.54, 30.76], [-5.67, 7.55, 29.86], [-8.31, 7.55, 29.06], [-4.53, 5.54, 28.37], [-7.15, 5.54, 27.93], [-4.24, 7.55, 26.75], [-5.65, 5.54, 25.89], [-7.06, 3.53, 25.11], [-4.11, 5.54, 23.97], [-6.67, 5.57, 23.41], [-8.12, 3.53, 22.8], [-5.63, 7.51, 21.93], [-7.96, 5.46, 21.16], [-8.78, 7.59, 19.99], [-8.77, 9.56, 30.76], [-5.67, 3.53, 29.86], [-8.31, 3.53, 29.06], [-4.53, 9.56, 28.37], [-7.15, 9.56, 27.93], [-4.24, 3.53, 26.75], [-5.65, 9.56, 25.89], [-7.15, 7.55, 25.06], [-4.1, 1.56, 23.95], [-6.62, 9.53, 23.43], [-8.34, 7.53, 22.73], [-5.36, 3.54, 21.95], [-7.81, 9.6, 21.24], [-6.65, 3.55, 19.86]], "relaxed_positions_A": [[-4.29, 4.51, 7.64], [-4.29, 1.8, 8.45], [-6.44, 3.14, 9.08], [-6.44, 8.5, 10.13], [-4.29, 1.84, 11.07], [-6.44, 3.17, 11.89], [-6.45, 8.61, 12.89], [-4.3, 2.01, 13.8], [-6.46, 3.49, 14.65], [-6.43, 8.92, 15.7], [-4.33, 2.23, 16.54], [-6.42, 3.61, 17.34], [-6.39, 8.94, 18.6], [-4.31, 2.4, 19.04], [-2.14, 8.54, 7.64], [-2.14, 5.82, 8.45], [-4.29, 7.16, 9.08], [-4.29, 4.48, 10.13], [-2.15, 5.86, 11.07], [-4.3, 7.19, 11.89], [-4.3, 4.59, 12.89], [-2.15, 6.03, 13.8], [-4.27, 7.52, 14.64], [-4.29, 4.88, 15.68], [-2.15, 6.25, 16.38], [-4.29, 7.61, 17.36], [-4.3, 4.93, 18.63], [-2.06, 6.31, 18.84], [-10.73, 8.54, 7.64], [-10.74, 5.82, 8.45], [-2.14, 3.14, 9.08], [-2.14, 8.5, 10.13], [-10.74, 5.86, 11.07], [-2.15, 3.17, 11.89], [-2.15, 8.61, 12.89], [0.0, 2.01, 13.8], [-2.14, 3.48, 14.66], [-2.14, 9.03, 15.7], [0.02, 2.24, 16.55], [-2.17, 3.63, 17.37], [-2.2, 8.9, 18.4], [-0.03, 2.09, 19.05], [-8.58, 4.51, 7.64], [-8.59, 9.84, 8.45], [-10.74, 11.18, 9.08], [-10.74, 8.5, 10.13], [-8.59, 9.88, 11.07], [-10.74, 11.21, 11.89], [0.0, 4.59, 12.89], [-8.59, 10.05, 13.8], [-10.73, 11.55, 14.64], [-10.73, 8.91, 15.68], [-8.57, 10.27, 16.42], [-10.73, 11.64, 17.29], [0.01, 4.79, 18.53], [-8.66, 10.32, 18.87], [-6.44, 8.54, 7.64], [-6.44, 5.82, 8.45], [-8.59, 7.16, 9.08], [-8.59, 4.48, 10.13], [-6.44, 5.86, 11.07], [-8.59, 7.19, 11.89], [-8.59, 4.59, 12.89], [-6.45, 6.03, 13.8], [-8.58, 7.5, 14.66], [-8.58, 5.01, 15.71], [-6.39, 6.25, 16.51], [-8.55, 7.64, 17.39], [-8.53, 4.91, 18.44], [-6.37, 6.41, 19.01], [-3.43, 5.61, 30.8], [-0.33, 7.62, 29.9], [-2.97, 7.62, 29.09], [-9.93, 9.63, 28.4], [-1.81, 5.61, 27.96], [-9.64, 11.64, 26.78], [-0.31, 5.6, 25.93], [-1.74, 3.59, 25.14], [-9.63, 9.76, 23.76], [-1.46, 5.52, 23.53], [-2.96, 3.62, 22.69], [-10.69, 11.58, 20.12], [-2.59, 5.79, 21.3], [-4.08, 7.68, 19.99], [-3.43, 1.59, 30.8], [-0.33, 3.6, 29.9], [-2.97, 3.6, 29.09], [-9.93, 5.61, 28.4], [-1.81, 1.58, 27.96], [-9.64, 7.62, 26.78], [-0.31, 1.58, 25.93], [-1.65, 7.64, 25.0], [-9.64, 5.51, 23.78], [-1.46, 1.69, 23.46], [-3.05, 7.67, 22.84], [-0.13, 3.59, 21.79], [-2.54, 1.5, 21.16], [-2.06, 3.73, 19.95], [-8.8, 5.61, 30.8], [-5.7, 7.62, 29.9], [-8.34, 7.62, 29.09], [-4.56, 5.61, 28.4], [-7.18, 5.61, 27.96], [-4.26, 7.62, 26.78], [-5.68, 5.6, 25.93], [-7.1, 3.6, 25.14], [-4.13, 5.64, 24.01], [-6.71, 5.62, 23.46], [-8.17, 3.62, 22.81], [-5.62, 7.6, 21.98], [-7.88, 5.57, 21.17], [-8.75, 7.7, 19.97], [-8.8, 9.63, 30.8], [-5.7, 3.6, 29.9], [-8.34, 3.6, 29.09], [-4.56, 9.63, 28.4], [-7.18, 9.63, 27.96], [-4.26, 3.6, 26.78], [-5.68, 9.63, 25.93], [-7.17, 7.62, 25.09], [-4.12, 1.62, 23.99], [-6.68, 9.62, 23.49], [-8.34, 7.62, 22.74], [-5.43, 3.62, 22.05], [-7.78, 9.7, 21.24], [-6.6, 3.65, 19.87]], "largest_force_eV_per_A": 0.059}, "notes_on_the_results": {"warnings": ["The joined cell has rearranged, moving an atom of Ni in Ni₃Sn₄ by 2.8 Å, and another search could end elsewhere.", "The crystals have begun to react or mix, and the values include that. These atoms have lost at least half of their shortest bonds to their own crystal, and are bonded to the other: 1 Sn of Ni₃Sn₄ (from Ni to Ru).", "Alone, the slab of Ni₃Sn₄ has rearranged, moving an atom of Ni by 2.8 Å. Its bare levels are that slab's, and the work is measured against it."]}, "run_times": ["structure search with the learned potential PET-MAD and D3 (126 atoms): 551 s on 16 vCPUs (AMD EPYC).", "r²SCAN+rVV10 relaxation of a slab in our DFT code, 7 runs (56 to 126 atoms): 61 to 663 s each on 16 vCPUs (AMD EPYC, Intel Xeon).", "r²SCAN+rVV10 single point of a slab in our DFT code, 7 runs (56 to 126 atoms): 32 to 560 s each on 16 vCPUs (AMD EPYC, Intel Xeon)."]}